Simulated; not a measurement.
{"formula": "CsAuBr3", "space_group": "I4/mmm", "property": "relaxed structure and ground state", "method": {"name": "rVV10", "program": "VASP 6.6.1", "in_general": "The crystal is relaxed with density functional theory in VASP, a plane-wave PAW code, using rVV10, a nonlocal van der Waals functional, with spin. DFT starts from a learned potential's guess (PET-MAD or PET-OMat) where that lies near the starting structure, and from the starting structure too where the guess goes far. A few collinear magnetic orders are tried wherever a moment survives, and the relaxation keeps the starting symmetry unless such an order lowers it. All this is at 0 K, for perfectly ordered crystals, without zero-point energy, spin–orbit coupling or a Hubbard U. VASP gives the energies, forces and stresses, and our own optimiser moves the atoms and the cell, with the stress corrected for the finite cutoff."}, "values": {"volume_Å3_per_atom": 34.39, "density_g_per_cm3": 5.5, "formation_energy_eV_per_atom": -0.912, "band_gap_eV": 0.21, "least_direct_gap_eV": 0.26, "magnetic_order": "none"}, "structure": {"cell": {"a": 7.777, "c": 11.372}, "sites": [["Cs", "4d", 0, 0.5, 0.25], ["Au", "2a", 0, 0, 0], ["Au", "2b", 0, 0, 0.5], ["Br", "4e", 0, 0, 0.2202], ["Br", "8h", 0.2681, 0.2681, 0]], "relaxed_in": "rVV10", "starting_structure": "a calculated one from the Materials Project", "before_relaxation": {"space_group": "I4/mmm", "cell": {"a": 7.81, "c": 11.461}, "sites": [["Cs", "4d", 0, 0.5, 0.25], ["Au", "2a", 0, 0, 0], ["Au", "2b", 0, 0, 0.5], ["Br", "4e", 0, 0, 0.2131], ["Br", "8h", 0.2746, 0.2746, 0]]}}, "notes_on_the_results": {"notes": ["Relaxed CsAuBr₃: space group I4/mmm, 10 atoms in the primitive cell, 34.39 Å³ per atom, 5.50 g/cm³", "Neighbours: Cs has 12 Br (4 at 3.90 and 8 at 3.96 Å) [CsBr₁₂ cuboctahedron]. Au1 has 6 Br (2 at 2.50 and 4 at 2.95 Å, the nearest two 180° apart). Au2 has 6 Br (4 at 2.55 and 2 at 3.18 Å) [AuBr₄ square]. Br1 has 2 Au at 2.50 and 3.18 Å (180° apart) and 4 Cs at 3.90 Å. Br2 has 2 Au at 2.55 and 2.95 Å (180° apart) and 4 Cs at 3.96 Å.", "Formation energy: −0.912 eV per atom, from bcc Cs (space group Im-3m), fcc Au (space group Fm-3m) and solid Br₂ (space group Cmce).", "Magnetism: no moments survive from a start with parallel spins.", "Band gap (rVV10): 0.21 eV, indirect, from a point near k = (0.4, 0, 0) to a point near k = (0.5, 0, 0.03). At their nearest, the two edges' k-points lie 0.08 Å⁻¹ apart. The least direct gap is 0.26 eV, at a point near k = (0.45, 0, 0.02). Here k is in the reciprocal axes of the conventional cell."]}, "run_times": {"this_calculation": ["VASP, rVV10 single point, 3 runs (10 atoms): from 74 s (75 k-points) to 3.4 min (4×4×4 k-mesh) on 16 vCPUs, summing to 6.4 min.", "The learned potential PET-OMat, finite-difference Hessian to precondition DFT's relaxation (10 atoms): 8 s on 4 vCPUs (AMD EPYC).", "VASP, rVV10 relaxation (10 atoms, 3×3×3 k-mesh, 5 steps): 6.2 min on 16 vCPUs (AMD EPYC).", "VASP, rVV10 single point with band energies (10 atoms, 75 k-points, bands at 158 k-points): 5.1 min on 16 vCPUs (Intel Xeon).", "Together these used 4.7 vCPU-hours."]}}